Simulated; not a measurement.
{"formula": "PtSe2F", "space_group": "P-1", "property": "refractive index and optical absorption", "method": {"name": "r²SCAN+rVV10 by independent particles, moved to HSE06's gap, without excitons, local fields, phonons or spin–orbit coupling", "program": "dft", "known_error": "In our tests on 54 crystals with direct gaps over 1.2 eV, it missed the refractive index measured below the gap by 3% on average, while Abbe numbers were about a quarter too high, and absorption near the edge was often only half the measured."}, "notes": ["Local fields would lower the index and the absorption most for light polarised perpendicular to its layers. In our tests on four layered semiconductors, that index less the one within the layers was 0.2 to 0.6 too high, so a large birefringence may be half the real one, and a small one many times too small or of the wrong sign. If p, d or f levels of Pt form a band edge, spin–orbit coupling mixes them, which can brighten a weak or forbidden transition, though not one that parity forbids, and can shrink the spread between polarisations.", "The onsets share the error of HSE06's gap. We have no test on such crystals, and in our tests on nine compounds of Pd, Pt or Ir without moments, none an oxide, fluoride or chloride, HSE06 missed the measured gap by 0.3 eV on average, either way.", "Coordinates of k are in the reciprocal axes of the conventional cell."], "caution": "Some of these results are doubtful; see the notes after them.", "structure": {"cell": {"a": 3.76, "b": 6.542, "c": 6.326, "alpha": 82.42, "beta": 80.27, "gamma": 85.69}, "sites": [["Pt", "1a", 0, 0, 0], ["Pt", "1e", 0.5, 0.5, 0], ["Se", "2i", 0.0178, 0.3398, 0.7764], ["Se", "2i", 0.4224, 0.151, 0.2022], ["F", "2i", 0.2155, 0.7145, 0.443]], "relaxed_in": "r²SCAN+rVV10", "starting_structure": "a calculated one from the Alexandria database"}, "values": {"refractive_index_at_long_wavelengths": 3.44, "electronic_permittivity": 11.9, "refractive_index_at_589_nm": 4.42, "refractive_index_at_589_nm_by_polarisation": {"at 32° from c": 3.64, "at 30° from b": 4.8, "at 26° from a": 4.81}, "birefringence_at_long_wavelengths": 0.919, "birefringence_at_589_nm": 1.174, "abbe_number": null, "onset_of_direct_absorption_at_1_per_μm_eV": 1.35, "onset_above_band_gap_eV": 0.65, "onset_of_direct_absorption_at_10_per_μm_eV": 1.92, "direct_absorption_at_589_nm_per_μm": 22, "efficiency_of_an_ideal_solar_cell_0.5_μm_thick_by_direct_absorption_percent": 12.8}, "ground_state": {"method": "r²SCAN+rVV10", "program": "dft", "energy_above_hull_meV_per_atom": 115, "magnetic_order": "none"}, "notes_on_the_results": {"notes": ["Every transition is moved up by 0.55 eV, which makes the least direct gap 1.33 eV, as in HSE06. The band gap in HSE06 is 0.70 eV, and without phonons nothing is absorbed between the two.", "The transition across r²SCAN+rVV10's least direct gap, at the zone-boundary point k = (0.5, 0, 0.5), is weak: its Kane energy 2|p|²/m is 0.66 eV, as a mean over polarisations. The first transition at that point whose mean Kane energy is 1 eV or more lies 1.27 eV higher.", "Some polarisation reaches 1 per μm at 1.33 eV, and at 1.86 eV all of them do, a spread of 0.53 eV. The first polarisation lies at 35° from b and the last at 49° from b, 81° apart.", "Up to 8 eV, the mean ε₂, smoothed by 0.1 eV, has a peak of 16 at 2.7 eV.", "Light of 589 nm lies above the direct gap, so the index there is the real part of a complex one, which we haven't tested and which can change fast with the wavelength. The mean index doesn't rise from 656 nm to 486, where it is 4.46 and 4.21, so it has no Abbe number.", "Sunlight (AM1.5G) offers 60.6 mA/cm² above the band gap of 0.70 eV, of which a film 500 nm thick on a mirror, with no reflection at its front, absorbs 33.8 by direct transitions. With only the radiative loss of a perfect absorber with that gap, a film's efficiency would be 12.8%. With so indirect a gap a real film also absorbs with a phonon's help, as silicon does, and could be far more efficient.", "Spin–orbit coupling, which is left out, narrows the least direct gap by 0.07 eV, and may move the onsets by as much.", "The remaining notes are on the crystal's structure and ground state.", "In r²SCAN+rVV10, a gap as narrow as this crystal's is often half the real one, or less."]}, "run_times": {"this_property": ["HSE06 single point with band energies (8 atoms, 112 k-points, bands at 7 k-points): 31 s on 16 vCPUs (AMD EPYC).", "HSE06 single point (8 atoms, 112 k-points): 21 s on 16 vCPUs (AMD EPYC).", "r²SCAN+rVV10 single point with independent-particle optics (8 atoms, 240 k-points, 120-point k-mesh for the optics, 98 bands, k·p interpolation between the k-points): 26 s on 16 vCPUs (AMD EPYC).", "r²SCAN+rVV10 single point with independent-particle optics (8 atoms, 240 k-points, 1 k-point for the optics, 22 empty bands): 15 s on 16 vCPUs (AMD EPYC).", "Together these used 25 vCPU-minutes."]}}